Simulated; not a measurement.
{"formula": "Cs2LiAsO4", "space_group": "Cmc2_1", "property": "elastic stiffness", "method": {"name": "r²SCAN, from the stresses under strains of about 1% with the atoms relaxed, at 0 K", "program": "dft", "known_error": "In our tests of r²SCAN on semiconductors and insulators without moments, the bulk modulus was typically 6% from the measured one (167 crystals), and the shear modulus 4%, mostly too high (57)."}, "notes": ["The constants are the independent ones, in Voigt's notation, with x along a and y in the plane of a and b.", "The first three moduli are a polycrystal's, as Hill's means of Reuss's and Voigt's bounds, and they give the sound speeds and the Debye temperature. The hydrostatic bulk modulus is a single crystal's, in the limit of zero pressure. The minimum conductivity is Cahill's estimate of what vibrations alone would carry in the same solid fully disordered, at high temperature, and isn't the crystal's.", "An elastically stable crystal can still have unstable vibrations.", "The remaining notes are on the crystal's structure and ground state.", "The gap in r²SCAN is typically 20 to 30% too narrow, by our tests."], "values": {"bulk_modulus_GPa": 33.6, "shear_modulus_GPa": 13.2, "young_modulus_GPa": 35.1, "poisson_ratio": 0.33, "elastically_stable": true, "elastic_constants_GPa": {"C11": 83.9, "C12": 19.3, "C13": 15.6, "C22": 46.3, "C23": 21.7, "C33": 64.8, "C44": 6.9, "C55": 9.7, "C66": 11.8}, "density_g_per_cm3": 4.55, "hydrostatic_bulk_modulus_GPa": 32.9, "bulk_modulus_bounds_GPa": [32.9, 34.2], "shear_modulus_bounds_GPa": [11.6, 14.9], "universal_anisotropy_index": 1.5, "bulk_over_shear_modulus": 2.54, "young_moduli_along_x_y_z_GPa": [75.1, 36.6, 54.1], "linear_compressibilities_along_x_y_z_per_TPa": [6.92, 14.5, 8.9], "longitudinal_sound_speed_km_per_s": 3.36, "transverse_sound_speed_km_per_s": 1.71, "mean_sound_speed_km_per_s": 1.91, "debye_temperature_K": 214, "minimum_lattice_thermal_conductivity_W_per_m_K": 0.53}, "structure": {"cell": {"a": 5.979, "b": 12.261, "c": 8.201}, "sites": [["Cs", "4a", 0, 0.0664, 0], ["Cs", "4a", 0, 0.3953, 0.1466], ["Li", "4a", 0, 0.2067, 0.4165], ["As", "4a", 0, 0.3017, 0.7023], ["O", "4a", 0, 0.1658, 0.6586], ["O", "4a", 0, 0.3619, 0.5152], ["O", "8b", 0.2321, 0.3383, 0.8073]], "relaxed_in": "r²SCAN", "starting_structure": "a measured one from the Crystallography Open Database"}, "ground_state": {"method": "r²SCAN", "program": "dft", "energy_above_hull_meV_per_atom": 0, "magnetic_order": "none"}, "run_times": {"this_property": ["r²SCAN relaxation in a fixed cell for the elastic constants, 7 runs (16 atoms, 72 k-points): from 12 s (2 steps) to 27 s (5 steps) on 16 vCPUs (AMD EPYC), summing to 2.8 min."]}}